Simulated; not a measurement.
{"formula": "BTe", "space_group": "R-3m", "property": "Seebeck coefficient against doping and temperature", "of": {"carriers": "electrons"}, "method": {"name": "Boltzmann equation at a constant relaxation time, on r²SCAN's bands with spin–orbit coupling and without rVV10", "program": "The DFT code and BoltzTraP2 26.3.1", "known_error": "In our only tests with gaps over 1 eV in r²SCAN, on three oxides and TiCoSb, whose gaps reach 2.2 eV, it fell short of all 14 measured coefficients, typically by a third."}, "notes": ["BoltzTraP2 interpolated the bands from 521 k-points that symmetry leaves distinct, and misses further points near the edges by about 2 meV.", "Each mass is that of one parabolic band with as many electrons and the same conductivity or Seebeck coefficient.", "The values without an axis are for grains of all orientations side by side.", "While one sign of carrier conducts, the coefficient depends on how the relaxation time changes with energy, and not on its length. The second set of values has scattering in proportion to the density of states, which in doped crystals missed measurements by more, nearly always falling short, and sometimes had the wrong sign.", "Doping only moves the Fermi level in the static crystal's bands, which is crude at 10²¹ per cm³. Phonon drag and polarons are left out, and whether the crystal can be so doped or so heated isn't calculated.", "The remaining notes are on the crystal's structure and ground state.", "The gap in r²SCAN+rVV10 is typically 20 to 30% too narrow, by our tests.", "With spin–orbit coupling a gap in r²SCAN+rVV10 is usually too narrow, so it needn't be nearer the real one than the gap without."], "caution": "Some of these results are doubtful; see the notes after them.", "values": {"net_doping_per_cm3": [1e+18, 1e+19, 1e+20, 1e+21], "seebeck_coefficient_microvolt_per_K": {"300 K": [-494, -303, -164, -73], "600 K": [-660, -464, -280, -125], "900 K": [-734, -536, -342, -165]}, "seebeck_coefficient_with_scattering_by_density_of_states_microvolt_per_K": {"300 K": [-406, -214, -51, -53], "600 K": [-530, -333, -153, -70], "900 K": [-614, -418, -229, -97]}, "seebeck_coefficient_by_axis_microvolt_per_K": {"a": {"300 K": [-497, -306, -167, -73], "600 K": [-663, -466, -282, -124], "900 K": [-734, -536, -342, -163]}, "c": {"300 K": [-465, -272, -132, -74], "600 K": [-635, -440, -263, -135], "900 K": [-737, -540, -350, -192]}}, "conductivity_over_relaxation_time_1e18_per_ohm_m_s": {"300 K": [0.089, 0.87, 7.8, 59], "600 K": [0.069, 0.69, 6.6, 57], "900 K": [0.061, 0.6, 6.0, 54]}, "conductivity_over_relaxation_time_by_axis_1e18_per_ohm_m_s": {"a": {"300 K": [0.12, 1.2, 11, 82], "600 K": [0.095, 0.95, 9.1, 79], "900 K": [0.084, 0.83, 8.2, 75]}, "c": {"300 K": [0.03, 0.29, 2.1, 12], "600 K": [0.018, 0.18, 1.6, 12], "900 K": [0.015, 0.15, 1.4, 13]}}, "undoped_seebeck_coefficient_microvolt_per_K": {"900 K": -133}, "undoped_seebeck_coefficient_with_scattering_by_density_of_states_microvolt_per_K": {"900 K": 427}, "undoped_seebeck_coefficient_by_axis_microvolt_per_K": {"a": {"900 K": -322}, "c": {"900 K": 541}}, "undoped_conductivity_over_relaxation_time_1e18_per_ohm_m_s": {"900 K": 0.0014}, "undoped_conductivity_over_relaxation_time_by_axis_1e18_per_ohm_m_s": {"a": {"900 K": 0.0016}, "c": {"900 K": 0.0009}}, "undoped_carriers_of_each_sign_per_cm3": {"900 K": 1.2e+16}, "fermi_level_above_the_conduction_band_bottom_eV": {"300 K": [-0.08, -0.01, 0.07, 0.19], "600 K": [-0.24, -0.12, 0.01, 0.18], "900 K": [-0.43, -0.25, -0.07, 0.15]}, "conductivity_mass_in_electron_masses": {"300 K": [0.32, 0.32, 0.36, 0.48], "600 K": [0.41, 0.41, 0.43, 0.5], "900 K": [0.47, 0.47, 0.47, 0.52]}, "seebeck_mass_in_electron_masses": {"300 K": [1.0, 1.0, 1.5, 2.5], "600 K": [1.8, 1.8, 2.0, 2.4], "900 K": [2.1, 2.2, 2.2, 2.3]}, "highest_power_factor_over_relaxation_time_1e10_W_per_m_K2_s": {"300 K": 39, "600 K": 91, "900 K": 150}, "doping_at_that_power_factor_per_cm3": {"300 K": 5e+20, "600 K": 7e+20, "900 K": 1e+21}, "seebeck_coefficient_at_that_power_factor_microvolt_per_K": {"300 K": -109, "600 K": -145, "900 K": -165}, "gap_of_these_bands_eV": 1.44}, "structure": {"cell": {"a": 3.572, "c": 22.511}, "sites": [["B", "6c", 0, 0, 0.0372], ["Te", "6c", 0, 0, 0.2507]], "relaxed_in": "r²SCAN+rVV10", "starting_structure": "a guess, made by putting other elements into a known structure and scaling its cell"}, "ground_state": {"method": "r²SCAN+rVV10", "program": "dft", "energy_above_hull_meV_per_atom": 130, "magnetic_order": "none"}, "notes_on_the_results": {"notes": ["The bands have a gap of 1.44 eV, against a gap of 1.58 eV without spin–orbit coupling.", "Within 0.3 eV of their bottom, the conduction bands have minima at the zone-boundary point k = (0.5, 0, 0.5) (3 valleys) and at a point near k = (0, 0.34, 0.48) (6 valleys, 0.12 eV higher). Here k is in the reciprocal axes of the conventional cell. Valleys with a barrier of under 15 meV between them count as one.", "The undoped values hang on the gap, and the coefficient above all on the assumption that electrons and holes have the same relaxation time. At 900 K the two sets disagree even in its sign, so the bands alone don't settle it. At 900 K they hold only for a perfect crystal, since a real one's defects can outnumber so few carriers. At 300 and 600 K the gap is too wide for the sums to give them.", "The highest power factor is sought among the dopings of 10¹⁷ to 10²¹ per cm³ that give the coefficient the carriers' own sign, and leave the Fermi level within 0.5 eV of the gap. At 900 K it is still rising at one of those limits."]}, "run_times": {"this_property": ["r²SCAN single point, 2 runs (4 atoms): 6 s (121 k-points) and 7 s (512 k-points) on 4 vCPUs (AMD EPYC).", "r²SCAN single point with band energies, 2 runs (4 atoms, 121 k-points): 6 s (bands at 26 k-points) and 7 s (bands at 94 k-points) on 4 vCPUs (AMD EPYC).", "r²SCAN+SOC single point with band energies, 2 runs (4 atoms, 121 k-points): 13 s (bands at 60 k-points) and 13 s (bands at 52 k-points) on 4 vCPUs (Intel Xeon).", "r²SCAN+SOC single point with band energies, 2 runs (4 atoms, 121 k-points): 7 s (bands at 195 k-points) and 12 s (bands at 254 k-points) on 16 vCPUs (Intel Xeon).", "BoltzTraP2, band interpolation and Boltzmann transport (4 atoms, 5 bands, 521 irreducible k-points): 32 s on 4 vCPUs (Intel Xeon).", "BoltzTraP2, band interpolation and search for valleys (4 atoms, 5 bands, 521 irreducible k-points): 32 s on 4 vCPUs (Intel Xeon).", "Together these used 13 vCPU-minutes."]}}